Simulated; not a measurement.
{"formula": "Ba2PdAu2", "space_group": "C2/m", "property": "orbital make-up of the electronic states", "method": {"name": "r²SCAN, with Löwdin's projections of the states", "program": "our DFT code", "known_error": "In our tests on 61 crystals, our DFT code and VASP agreed within 0.05 eV on a centre and 1 point on a share nine times in ten, but another choice of orbitals often changes a share by 10 to 60% of itself, and typically moves a centre by 0.1 eV, or by 0.3 for an early metal's d and 0.7 for a metal's p."}, "notes": ["Our DFT code projects the states on free atoms' orbitals, made orthogonal by Löwdin's method, and our own script averages over energy, so counts and shares are approximate.", "A shell's centre is the mean energy of the middle 80% of its filled states, over all its element's atoms, and its marks are the means around their 10% and 90% points. Its count includes its share of the bonds, so a formally empty shell has one too.", "Energies are from the Fermi level, and states are counted down to −12 eV, or −17 for Ba 5p. A shell may have gaps between its marks, so its centre is a mean and needn't be a level. Weight in a distant band can pull a mark far out, and the centre too.", "Densities of states are of both spins, and are converged to about 5%, except beside narrow peaks and in dips. Those at the Fermi level are averaged over about 0.1 eV, so beside a steep edge they take in its tail.", "The empty d shell of Ba is projected on for the shares, and not for the counts.", "The d shell of Ba is wide enough to take in part of the neighbours' states, so its weight at the Fermi level can be too high.", "These states are calculated without spin–orbit coupling, which would split Au 5d and Ba 5p."], "caution": "Some of these results are doubtful; see the notes after them.", "values": {"filled_shells": {"Ba 5p": {"electrons_per_atom": 6.0, "centre_eV": -13.99, "lower_mark_eV": -14.3, "upper_mark_eV": -13.8}, "Pd 4d": {"electrons_per_atom": 9.7, "centre_eV": -2.38, "lower_mark_eV": -4.3, "upper_mark_eV": -1.7}, "Au 5d": {"electrons_per_atom": 9.8, "centre_eV": -4.49, "lower_mark_eV": -5.1, "upper_mark_eV": -3.4}}, "states_at_the_fermi_level_per_eV_per_atom": 0.47, "mean_states_per_eV_per_atom_in_ranges_from_the_fermi_level": {"−1.5 to 0 eV": 0.36, "−0.3 to 0 eV": 0.4, "0 to 0.3 eV": 0.54, "0 to 1.5 eV": 0.64}, "shares_at_the_fermi_level_percent": {"Ba 5d": 47, "Pd 4d": 7, "Au 5d": 4, "the rest": 42}, "states_at_the_fermi_level_per_eV_per_atom_of_its_element": {"Ba 5d": 0.55, "Pd 4d": 0.16, "Au 5d": 0.051}}, "structure": {"cell": {"a": 11.91, "b": 4.566, "c": 12.419, "beta": 117.43}, "sites": [["Ba", "4i", 0.0856, 0, 0.3884], ["Ba", "4i", 0.3059, 0, 0.8648], ["Pd", "4i", 0.4231, 0, 0.1911], ["Au", "4i", 0.0419, 0, 0.9121], ["Au", "4i", 0.3697, 0, 0.3846]], "relaxed_in": "r²SCAN", "starting_structure": "a calculated one from the Alexandria database"}, "ground_state": {"method": "r²SCAN", "program": "our DFT code", "energy_above_hull_meV_per_atom": 10, "magnetic_order": "none"}, "notes_on_the_results": {"notes": ["Within 1.5 eV of the Fermi level the density of states, per eV and atom and averaged over about 0.1 eV, is highest (1.06) at the upper end of that range. Within 1.5 eV of the Fermi level it is lowest (0.17) at −1.20 eV.", "The rest of the states lies in shells that aren't named, such as most elements' outer s, or in no orbital, as between the atoms. At the Fermi level it is so large that the named shells are a poor description. Most metals' empty p shells aren't projected on, so their neighbours' counts and shares take in part of that weight."]}, "run_times": {"this_property": ["Our DFT code, r²SCAN single point with density of states, 2 runs (10 atoms, 9×9×9 k-mesh, 16×16×16 k-mesh for the density of states): 2.8 min each on 16 vCPUs (AMD EPYC).", "Of these, the runs added for the analysis of the shells (methods run: r²SCAN) used 45 vCPU-minutes.", "Of these, the runs added for the analysis of the Fermi level (methods run: r²SCAN) used 45 vCPU-minutes.", "A calculation may also rest on runs that weren't added for it."]}}